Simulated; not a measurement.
{"formula": "Ti6VBi", "space_group": "Amm2", "property": "altermagnetism and spin splitting", "method": {"name": "r²SCAN", "program": "dft", "known_error": "Its classing of a given order agreed with a second analysis for all 137 antiferromagnets in our tests, so it is as sure as the calculated order and structure."}, "notes": ["The values leave out spin–orbit coupling.", "The remaining notes are on the crystal's structure and ground state.", "r²SCAN can give a metal moments that are too large, or that the real one lacks, and can choose the wrong order."], "values": {"is_altermagnet": false, "largest_spin_moment_within_a_sphere_μB": 1.96}, "structure": {"cell": {"a": 4.657, "b": 6.501, "c": 9.512}, "sites": [["Ti", "2a", 0, 0, 0], ["Ti", "2b", 0.5, 0, 0.2416], ["Ti", "4d", 0, 0.2291, 0.2444], ["Ti", "4e", 0.5, 0.2291, 0.5023], ["V", "2a", 0, 0, 0.4879], ["Bi", "2b", 0.5, 0, 0.7627]], "relaxed_in": "r²SCAN", "starting_structure": "a calculated one from the Alexandria database"}, "ground_state": {"method": "r²SCAN", "program": "dft", "energy_above_hull_meV_per_atom": 53, "magnetic_order": "antiferromagnetic"}, "notes_on_the_results": {"notes": ["In the calculated order, spins are opposed in all of the Ti1–V pairs at 3.25 Å and in all of the Ti1–Ti2 pairs at 3.27 Å. An element's sites are numbered as they come in the structure. The real crystal's pattern can be another.", "It isn't an altermagnet, since a translation takes one spin's atoms to the other's, which makes the two spins' bands the same at every k-point. None of the orders that were searched is one."]}}